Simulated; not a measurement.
{"formula": "Zr5Si3", "space_group": "P6_3/mcm", "property": "formation and cohesive energy", "units": {"formation energy": "eV per atom", "cohesive energy": "eV per atom"}, "notes": ["The measured volume is a single paper's, mostly at room temperature, and other papers' can differ from it by 1 or 2%.", "These energies are for 0 K, without zero-point motion, and without spin–orbit coupling unless their method names it.", "The starting structure is a measured one from the Crystallography Open Database, with 16 atoms in the primitive cell.", "A method without structure_from relaxed the crystal itself. Its time sums all of its runs on this crystal, with any search of magnetic orders. A method with structure_from starts from that ground state, whose runs its time leaves out, and so does one with relaxed_again_from, which then relaxes the crystal by its own method. Runs on elements and free atoms, which many crystals share, are mostly left out too. Machines differ, so like runs' times can differ severalfold. K-points are counted before symmetry."], "calculated": {"learned potentials": [{"method": "MACE-MPA-0 (a learned potential that was trained on PBE), at its own relaxed structure and not DFT's", "program": "UPET 0.3.1; MACE 0.3.16; ASE 3.30", "values": {"formation energy": -0.806}, "vCPU_hours": 0.18, "longest_run": "The learned potentials MACE-MPA-0, PET-MAD, PET-OMat and PET-OMATPES, relaxation in each (16 atoms): 29 s on 4 vCPUs (Intel Xeon)", "time_is_shared_with": ["PET-MAD", "PET-OMATPES", "PET-OMat"]}, {"method": "PET-MAD (a learned potential that was trained on r²SCAN), at its own relaxed structure and not DFT's", "program": "UPET 0.3.1; MACE 0.3.16; ASE 3.30", "values": {"formation energy": -0.879}, "vCPU_hours": 0.18, "longest_run": "The learned potentials MACE-MPA-0, PET-MAD, PET-OMat and PET-OMATPES, relaxation in each (16 atoms): 29 s on 4 vCPUs (Intel Xeon)", "time_is_shared_with": ["PET-OMATPES", "PET-OMat", "MACE-MPA-0"]}, {"method": "PET-OMat (a learned potential that was trained on PBE), at its own relaxed structure and not DFT's", "program": "UPET 0.3.1; MACE 0.3.16; ASE 3.30", "values": {"formation energy": -0.821}, "vCPU_hours": 0.18, "longest_run": "The learned potentials MACE-MPA-0, PET-MAD, PET-OMat and PET-OMATPES, relaxation in each (16 atoms): 29 s on 4 vCPUs (Intel Xeon)", "time_is_shared_with": ["PET-MAD", "PET-OMATPES", "MACE-MPA-0"]}, {"method": "PET-OMATPES (a learned potential that was trained on r²SCAN), at its own relaxed structure and not DFT's", "program": "UPET 0.3.1; MACE 0.3.16; ASE 3.30", "values": {"formation energy": -0.865}, "vCPU_hours": 0.18, "longest_run": "The learned potentials MACE-MPA-0, PET-MAD, PET-OMat and PET-OMATPES, relaxation in each (16 atoms): 29 s on 4 vCPUs (Intel Xeon)", "time_is_shared_with": ["PET-MAD", "PET-OMat", "MACE-MPA-0"]}], "the local density approximation": [{"method": "LDA", "program": "our DFT code", "notes": ["Its PAW files were made for PBE, and in tests two programs' LDA formation energies typically differed by 0.01 eV per atom, and by 0.02 in oxides."], "values": {"formation energy": -0.875}, "volume_above_measured_percent": -1.7, "vCPU_hours": 0.31, "longest_run": "Our DFT code, LDA relaxation (16 atoms, 175 k-points, 6 steps): 52 s on 16 vCPUs (AMD EPYC)"}], "GGAs": [{"method": "BLYP", "program": "our DFT code", "values": {"formation energy": -0.663}, "volume_above_measured_percent": 7.4, "vCPU_hours": 0.61, "longest_run": "Our DFT code, BLYP single point (32 atoms, 108 k-points, spin-polarised, light settings): 40 s on 16 vCPUs (Intel Xeon)"}, {"method": "PBE", "program": "VASP 6.6.1", "values": {"formation energy": -0.831}, "volume_above_measured_percent": 3.3}, {"method": "PBE", "program": "our DFT code", "values": {"formation energy": -0.833}, "volume_above_measured_percent": 3.3, "vCPU_hours": 0.61, "longest_run": "Our DFT code, PBE single point (32 atoms, 100 k-points, spin-polarised, light settings): 56 s on 16 vCPUs (Intel Xeon)"}, {"method": "PBEsol", "program": "our DFT code", "values": {"formation energy": -0.891}, "volume_above_measured_percent": 0.3, "vCPU_hours": 0.68, "longest_run": "Our DFT code, PBEsol single point (32 atoms, 100 k-points, spin-polarised, light settings): 53 s on 16 vCPUs (Intel Xeon)"}, {"method": "PBEsol", "program": "VASP 6.6.1", "values": {"formation energy": -0.889}, "volume_above_measured_percent": 0.4}, {"method": "revPBE", "program": "our DFT code", "values": {"formation energy": -0.818}, "volume_above_measured_percent": 4.6, "vCPU_hours": 0.57, "longest_run": "Our DFT code, revPBE single point (16 atoms, 175 k-points, spin-polarised, light settings): 49 s on 4 vCPUs (Intel Xeon)"}, {"method": "RPBE", "program": "our DFT code", "values": {"formation energy": -0.812}, "volume_above_measured_percent": 5.1, "vCPU_hours": 0.83, "longest_run": "Our DFT code, RPBE single point (32 atoms, 126 k-points, spin-polarised, light settings): 57 s on 16 vCPUs (AMD EPYC)"}], "GGAs with dispersion forces": [{"method": "BEEF-vdW", "program": "VASP 6.6.1", "values": {"formation energy": -0.817}, "volume_above_measured_percent": 3.0}, {"method": "optB86b-vdW", "program": "VASP 6.6.1", "values": {"formation energy": -0.84}, "volume_above_measured_percent": 2.0}, {"method": "optB88-vdW", "program": "VASP 6.6.1", "values": {"formation energy": -0.78}, "volume_above_measured_percent": 3.3}, {"method": "PBE+D3", "program": "our DFT code", "values": {"formation energy": -0.899}, "volume_above_measured_percent": -0.2, "vCPU_hours": 0.65, "longest_run": "Our DFT code, PBE+D3 single point (32 atoms, 100 k-points, spin-polarised, light settings): 72 s on 16 vCPUs (Intel Xeon)"}, {"method": "rev-vdW-DF2", "program": "VASP 6.6.1", "values": {"formation energy": -0.833}, "volume_above_measured_percent": 2.1}, {"method": "revPBE+D3", "program": "our DFT code", "values": {"formation energy": -0.943}, "volume_above_measured_percent": -1.9, "vCPU_hours": 0.7, "longest_run": "Our DFT code, revPBE+D3 single point (32 atoms, 126 k-points, spin-polarised, light settings): 57 s on 16 vCPUs (Intel Xeon)"}, {"method": "rVV10", "program": "VASP 6.6.1", "values": {"formation energy": -0.738}, "volume_above_measured_percent": 4.5}, {"method": "vdW-DF-cx", "program": "VASP 6.6.1", "values": {"formation energy": -0.871}, "volume_above_measured_percent": 1.0}, {"method": "vdW-DF2", "program": "VASP 6.6.1", "values": {"formation energy": -0.597}, "volume_above_measured_percent": 8.5}, {"method": "vdW-DF3-opt2", "program": "VASP 6.6.1", "values": {"formation energy": -0.839}, "volume_above_measured_percent": 1.8}, {"method": "BEEF-vdW, with its ensemble's spread", "program": "VASP 6.6.1", "relaxed_again_from": "r²SCAN", "uncertainty_of_the_calculation": {"formation energy": 0.14}, "values": {"formation energy": -0.817}}], "meta-GGAs": [{"method": "LAK", "program": "VASP 6.6.1", "values": {"formation energy": -0.829}, "volume_above_measured_percent": 5.9}, {"method": "MS2", "program": "VASP 6.6.1", "values": {"formation energy": -0.817}, "volume_above_measured_percent": 2.1}, {"method": "OFR2", "program": "VASP 6.6.1", "notes": ["In our tests this functional took one or more elements, which it isn't run on, to energies that seem too low by over 0.1 eV per atom. A compound could do the same."], "values": {"formation energy": -0.84}, "volume_above_measured_percent": 1.9}, {"method": "revTPSS", "program": "VASP 6.6.1", "notes": ["In our tests this functional took one or more elements, which it isn't run on, to energies that seem too low by over 0.1 eV per atom. A compound could do the same."], "values": {"formation energy": -0.931}, "volume_above_measured_percent": 1.2}, {"method": "r²SCAN", "program": "our DFT code", "notes": ["Its formation energy is from ω-Zr (space group P6/mmm, lower in r²SCAN than its usual form) and Si (space group Fd-3m)."], "values": {"formation energy": -0.868, "cohesive energy": 6.17}, "volume_above_measured_percent": 3.1, "vCPU_hours": 1.4, "longest_run": "Our DFT code, r²SCAN single point (32 atoms, 100 k-points, spin-polarised, light settings): 2.6 min on 16 vCPUs (AMD EPYC)"}, {"method": "r²SCAN", "program": "VASP 6.6.1", "notes": ["Its formation energy is from ω-Zr (space group P6/mmm, lower in r²SCAN than its usual form) and Si (space group Fd-3m)."], "values": {"formation energy": -0.865, "cohesive energy": 6.17}, "volume_above_measured_percent": 3.1}, {"method": "r²SCAN", "program": "ABINIT 10.8.3", "notes": ["Its formation energy is from ω-Zr (space group P6/mmm, lower in r²SCAN than its usual form) and Si (space group Fd-3m)."], "values": {"formation energy": -0.865}, "volume_above_measured_percent": 3.0}, {"method": "r²SCAN+D3", "program": "our DFT code", "values": {"formation energy": -0.897}, "volume_above_measured_percent": 1.5, "vCPU_hours": 1.3, "longest_run": "Our DFT code, r²SCAN+D3 single point (32 atoms, 100 k-points, spin-polarised, light settings): 2.0 min on 16 vCPUs (Intel Xeon)"}, {"method": "r²SCAN+D4", "program": "our DFT code", "values": {"formation energy": -0.878}, "volume_above_measured_percent": 2.5, "vCPU_hours": 1.2, "longest_run": "Our DFT code, r²SCAN+D4 single point (32 atoms, 100 k-points, spin-polarised, light settings): 1.9 min on 16 vCPUs (Intel Xeon)"}, {"method": "r²SCAN+rVV10", "program": "our DFT code", "values": {"formation energy": -0.884, "cohesive energy": 6.43}, "volume_above_measured_percent": 2.4, "vCPU_hours": 1.5, "longest_run": "Our DFT code, r²SCAN+rVV10 relaxation (16 atoms, 175 k-points, spin-polarised, 5 steps): 86 s on 16 vCPUs (AMD EPYC)", "notes_on_the_results": {"notes": ["Its formation energy is from ω-Zr (space group P6/mmm, lower in r²SCAN+rVV10 than its usual form) and Si (space group Fd-3m)."]}}, {"method": "r²SCAN-L", "program": "VASP 6.6.1", "notes": ["In our tests this functional took one or more elements, which it isn't run on, to energies that seem too low by over 0.1 eV per atom. A compound could do the same."], "values": {"formation energy": -0.797}, "volume_above_measured_percent": 2.8}, {"method": "SCAN", "program": "VASP 6.6.1", "values": {"formation energy": -0.861}, "volume_above_measured_percent": 3.0}], "hybrid functionals": [{"method": "B3LYP", "program": "our DFT code", "values": {"formation energy": -0.758}, "volume_above_measured_percent": 5.1, "vCPU_hours": 6.5, "longest_run": "Our DFT code, B3LYP relaxation (16 atoms, 80 k-points, 5 steps): 19 min on 16 vCPUs (AMD EPYC)"}, {"method": "HSE06", "program": "our DFT code", "values": {"formation energy": -0.925}, "volume_above_measured_percent": 2.0, "vCPU_hours": 2.6, "longest_run": "Our DFT code, HSE06 relaxation (16 atoms, 80 k-points, 4 steps): 4.6 min on 16 vCPUs (AMD EPYC)"}, {"method": "HSE06", "program": "VASP 6.6.1", "values": {"formation energy": -0.922}, "volume_above_measured_percent": 2.1}, {"method": "HSE06+D3", "program": "our DFT code", "values": {"formation energy": -1.007}, "volume_above_measured_percent": -2.6, "vCPU_hours": 3.6, "longest_run": "Our DFT code, HSE06+D3 relaxation (16 atoms, 80 k-points, 5 steps): 7.9 min on 16 vCPUs (AMD EPYC)"}, {"method": "HSEsol", "program": "our DFT code", "values": {"formation energy": -0.953}, "volume_above_measured_percent": 0.1, "vCPU_hours": 2.4, "longest_run": "Our DFT code, HSEsol relaxation (16 atoms, 80 k-points, 5 steps): 3.6 min on 16 vCPUs (AMD EPYC)"}, {"method": "PBE0", "program": "our DFT code", "values": {"formation energy": -0.932}, "volume_above_measured_percent": 1.9, "vCPU_hours": 2.9, "longest_run": "Our DFT code, PBE0 relaxation (16 atoms, 80 k-points, 4 steps): 5.6 min on 16 vCPUs (Intel Xeon)"}, {"method": "r²SCAN0", "program": "our DFT code", "values": {"formation energy": -0.945}, "volume_above_measured_percent": 2.0, "vCPU_hours": 2.4, "longest_run": "Our DFT code, r²SCAN0 relaxation (16 atoms, 80 k-points, 4 steps): 3.7 min on 16 vCPUs (AMD EPYC)"}, {"method": "r²SCANh", "program": "our DFT code", "values": {"formation energy": -0.903}, "volume_above_measured_percent": 2.6, "vCPU_hours": 3.3, "longest_run": "Our DFT code, r²SCANh relaxation (16 atoms, 80 k-points, 4 steps): 7.3 min on 16 vCPUs (Intel Xeon)"}], "the RPA": [{"method": "RPA", "program": "VASP 6.6.1", "structure_from": "r²SCAN", "qualified_as": {"formation energy": "from hcp Zr"}, "uncertainty_of_the_calculation": {"formation energy": 0.04, "cohesive energy": 0.17}, "notes": ["The RPA's orbitals, r²SCAN's and not PBEsol's, were chosen here partly because they matched measured energies and volumes slightly better, in tests that may have included this crystal."], "values": {"formation energy": -0.83, "cohesive energy": 6.22}}]}, "without_a_value": [{"methods": ["AM05 in VASP"], "why": "It gave no result. The electrons did not reach self-consistency."}, {"methods": ["AFQMC on cohesion, on r²SCAN in our DFT code"], "why": "Our set-up doesn't run it: As it's set up here, AFQMC walks closed shells at one k-point, so it takes only an insulator without moments, and this crystal isn't one."}, {"methods": ["diffusion Monte Carlo on cohesion, on r²SCAN in our DFT code"], "why": "Our set-up doesn't run it: As it's set up here, diffusion Monte Carlo takes only an insulator without moments, and this crystal isn't one."}]}